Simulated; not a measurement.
{"formula": "ScRh6Sb4", "space_group": "P-6m2", "property": "orbital make-up of the electronic states", "method": {"name": "r²SCAN, with Löwdin's projections of the states", "program": "our DFT code", "known_error": "In our tests on 61 crystals, our DFT code and VASP agreed within 0.05 eV on a centre and 1 point on a share nine times in ten, but another choice of orbitals often changes a share by 10 to 60% of itself, and typically moves a centre by 0.1 eV, or by 0.3 for an early metal's d and 0.7 for a metal's p."}, "notes": ["Our DFT code projects the states on free atoms' orbitals, made orthogonal by Löwdin's method, and our own script averages over energy, so counts and shares are approximate.", "A shell's centre is the mean energy of the middle 80% of its filled states, over all its element's atoms, and its marks are the means around their 10% and 90% points. Its count includes its share of the bonds, so a formally empty shell has one too.", "Energies are from the Fermi level, and states are counted down to −12 eV, or −17 for Sc 3d, Sb 5s and Sb 5p. A shell may have gaps between its marks, so its centre is a mean and needn't be a level. Weight in a distant band can pull a mark far out, and the centre too.", "Densities of states are of both spins, and are converged to about 5%, except beside narrow peaks and in dips. Those at the Fermi level are averaged over about 0.1 eV, so beside a steep edge they take in its tail.", "The rest of the states lies in shells that aren't named, such as most elements' outer s, or in no orbital, as between the atoms. Most metals' empty p shells aren't projected on, so their neighbours' counts and shares take in part of that weight.", "The d shell of Sc is wide enough to take in part of the neighbours' states, so its weight in the filled states and at the Fermi level can be too high.", "These states are calculated without spin–orbit coupling, which would split Sb 5p."], "structure": {"cell": {"a": 7.616, "c": 3.889}, "sites": [["Sc", "1a", 0, 0, 0], ["Rh", "3j", 0.5343, 0.4657, 0], ["Rh", "3k", 0.1959, 0.8041, 0.5], ["Sb", "1c", "1/3", "2/3", 0], ["Sb", "3k", 0.812, 0.188, 0.5]], "relaxed_in": "r²SCAN", "starting_structure": "a calculated one from the Alexandria database"}, "values": {"filled_shells": {"Sc 3d": {"electrons_per_atom": 1.7, "centre_eV": -2.32, "lower_mark_eV": -6.2, "upper_mark_eV": -0.3}, "Rh 4d": {"electrons_per_atom": 8.5, "centre_eV": -2.69, "lower_mark_eV": -5.1, "upper_mark_eV": -1.1}, "Sb 5s": {"electrons_per_atom": 1.5, "centre_eV": -10.69, "lower_mark_eV": -11.8, "upper_mark_eV": -6.2}, "Sb 5p": {"electrons_per_atom": 3.3, "centre_eV": -4.58, "lower_mark_eV": -6.3, "upper_mark_eV": -1.6}}, "states_at_the_fermi_level_per_eV_per_atom": 0.54, "mean_states_per_eV_per_atom_in_ranges_from_the_fermi_level": {"−1.5 to 0 eV": 0.67, "−0.3 to 0 eV": 0.54, "0 to 0.3 eV": 0.57, "0 to 1.5 eV": 0.62}, "shares_at_the_fermi_level_percent": {"Rh 4d": 63, "Sb 5p": 18, "Sc 3d": 14, "Sb 5s": 1, "the rest": 4}, "states_at_the_fermi_level_per_eV_per_atom_of_its_element": {"Sc 3d": 0.81, "Rh 4d": 0.63, "Sb 5s": 0.02, "Sb 5p": 0.27}}, "ground_state": {"method": "r²SCAN", "program": "our DFT code", "energy_above_hull_meV_per_atom": 86, "magnetic_order": "none"}, "notes_on_the_results": {"notes": ["Within 1.5 eV of the Fermi level the density of states, per eV and atom and averaged over about 0.1 eV, is highest (1.64) at the lower end of that range. Within 1.5 eV of the Fermi level it is lowest (0.38) at +0.35 eV."]}, "run_times": {"this_property": ["Our DFT code, r²SCAN single point with density of states (11 atoms, 324 k-points, 1,700-point k-mesh for the density of states): 46 s on 16 vCPUs (Intel Xeon)."]}}